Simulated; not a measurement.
{"formula": "LaNiP2", "space_group": "I-4m2", "property": "orbital make-up of the electronic states", "method": {"name": "r²SCAN, with Löwdin's projections of the states", "program": "our DFT code", "known_error": "In our tests on 61 crystals, our DFT code and VASP agreed within 0.05 eV on a centre and 1 point on a share nine times in ten, but another choice of orbitals often changes a share by 10 to 60% of itself, and typically moves a centre by 0.1 eV, or by 0.3 for an early metal's d and 0.7 for a metal's p."}, "notes": ["Our DFT code projects the states on free atoms' orbitals, made orthogonal by Löwdin's method, and our own script averages over energy, so counts and shares are approximate.", "A shell's centre is the mean energy of the middle 80% of its filled states, over all its element's atoms, and its marks are the means around their 10% and 90% points. Its count includes its share of the bonds, so a formally empty shell has one too.", "Energies are from the Fermi level, and states are counted down to −12 eV, or −17 for La 5d and P 3p. A shell may have gaps between its marks, so its centre is a mean and needn't be a level. Weight in a distant band can pull a mark far out, and the centre too.", "Densities of states are of both spins, and are converged to about 5%, except beside narrow peaks and in dips. Those at the Fermi level are averaged over about 0.1 eV, so beside a steep edge they take in its tail.", "The rest of the states lies in shells that aren't named, such as most elements' outer s, or in no orbital, as between the atoms. Most metals' empty p shells aren't projected on, so their neighbours' counts and shares take in part of that weight.", "The d shell of La is wide enough to take in part of the neighbours' states, so its weight in the filled states and at the Fermi level can be too high.", "The f shell of La is empty in the free atom, so its count is mixed in from other states, and its weight in the filled states and at the Fermi level depends much on the projection."], "values": {"filled_shells": {"La 5d": {"electrons_per_atom": 2.2, "centre_eV": null, "lower_mark_eV": null, "upper_mark_eV": -0.5}, "La 4f": {"electrons_per_atom": 0.2, "centre_eV": -1.86, "lower_mark_eV": -5.9, "upper_mark_eV": -0.2}, "Ni 3d": {"electrons_per_atom": 8.8, "centre_eV": -1.97, "lower_mark_eV": -3.8, "upper_mark_eV": -0.8}, "P 3p": {"electrons_per_atom": 3.6, "centre_eV": -3.38, "lower_mark_eV": -6.8, "upper_mark_eV": -0.8}}, "states_at_the_fermi_level_per_eV_per_atom": 0.42, "mean_states_per_eV_per_atom_in_ranges_from_the_fermi_level": {"−1.5 to 0 eV": 1.06, "−0.3 to 0 eV": 0.51, "0 to 0.3 eV": 0.36, "0 to 1.5 eV": 0.26}, "shares_at_the_fermi_level_percent": {"P 3p": 39, "Ni 3d": 29, "La 5d": 20, "La 4f": 5, "the rest": 8}, "states_at_the_fermi_level_per_eV_per_atom_of_its_element": {"La 5d": 0.33, "La 4f": 0.084, "Ni 3d": 0.48, "P 3p": 0.32}}, "structure": {"cell": {"a": 4.038, "c": 9.051}, "sites": [["La", "2a", 0, 0, 0], ["Ni", "2c", 0, 0.5, 0.25], ["P", "4e", 0, 0, 0.3728]], "relaxed_in": "r²SCAN", "starting_structure": "a calculated one from the Alexandria database"}, "ground_state": {"method": "r²SCAN", "program": "our DFT code", "energy_above_hull_meV_per_atom": 61, "magnetic_order": "none"}, "notes_on_the_results": {"notes": ["Part of La 5d lies far down, among the s bands, which pull its lower mark down to −10.4 eV, and can pull its centre too, which comes out at −3.22 eV, so neither is given as a value.", "Within 1.5 eV of the Fermi level the density of states, per eV and atom and averaged over about 0.1 eV, is highest (2.31) at −1.45 eV. It stays above half of that from −1.58 to −1.07 eV, which reaches beyond those 1.5 eV. Within 1.5 eV of the Fermi level it is lowest (0.17) at +0.65 eV."]}, "run_times": {"this_property": ["Our DFT code, r²SCAN single point with density of states (4 atoms, 10×10×10 k-mesh, 18×18×18 k-mesh for the density of states): 44 s on 4 vCPUs (AMD EPYC)."]}}